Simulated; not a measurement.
{"material": "amorphous Zr₀.₇Sr₀.₃O₁.₇ on 4H-SiC", "family": "amorphous insulators on GaN and silicon carbide", "design": {"channel": "4H-SiC", "host": "Zr", "guest": "Sr", "share": 0.3, "nitrogen": 0}, "what": "one periodic stack of amorphous Zr₀.₇Sr₀.₃O₁.₇ and 4H-SiC(0001), with two interfaces", "formula": "Sr10Zr24C120H24O70Si120", "method": "Quenched from the melt with the learned potential PET-MAD, and partly relaxed in r²SCAN with the channel's inner planes held. The barriers use this stack's line-up, HSE06 edges for the channel, and dielectric-dependent PBE0 edges for the vibrating glass. The channel is two mirrored halves, whose backs are capped with hydrogen and face each other across a gap.", "check_against_measurements": {"summary": "Barriers for holes were compared with 18 photoemission values from three groups, mostly of simple oxides on GaN. A change of insulator within one group's values was 0.63 eV off, against 1.03 eV for predicting no change, but among the metal oxides alone it was hardly better than predicting no change. Barriers for electrons failed the same check (1.6 eV off, no better than no change), and oxynitrides, the interface's own dipole and the other properties are unchecked.", "properties": {"barrier for holes": {"bar": "missed, with an error in a change of 0.63 eV, where 0.5 was allowed and predicting no change gives 1.03", "least_change_taken_as_resolved": "0.65 eV"}}, "failed": {"barrier for electrons": "an error in a change of 1.63 eV, against a bar of 0.50 and 1.60 for predicting no change"}}, "known_limit": "Against 12 measured cases on GaN and SiC, ten of this method's conduction edges were within about 0.8 eV, as often high as low. MgO's was about 3 eV too low, and that of an oxide of Al and Ti 1.5 eV too high. So a change in the barrier for electrons between insulators was no better than predicting none.", "caveats": ["By our own rule, a cell is partly crystallised if its cations' strongest Bragg peak is over half a perfect crystal's. Glassy ones have 0.15 to 0.4 of it, and some lie between.", "The hybrid's gaps of these glasses can miss those of real films by about 2 eV either way. Silica's is 9.9 eV against a measured 8.9 (Afanas'ev and Stesmans, 2000), and MgO's barriers on GaN are 2.3 eV for holes and 0.1 for electrons, against a measured 1.2 and 2.8 (Supardan and colleagues, 2019)."], "quench_ps": 14.1, "partly_crystallised": false, "strongest_bragg_peak_of_the_cations": 0.299, "barriers_ev": {"electrons": 0.376, "holes": 2.292}, "r2scan_gap_at_one_k_point_ev": 2.246, "largest_force_left_ev_angstrom": 0.109, "structure_from_learned_potential": {"lattice_angstrom": [[9.228, 5.328, 0.0], [-9.228, 5.328, 0.0], [0.0, 0.0, 45.013]], "sites_fractional": [["Si", 0.0034, 0.5064, 0.6082], ["Si", 0.1718, 0.8411, 0.6083], ["Si", 0.0014, 0.0016, 0.6091], ["Si", 0.1689, 0.3375, 0.6081], ["Si", 0.3343, 0.6713, 0.6093], ["Si", 0.3348, 0.1721, 0.6087], ["Si", 0.5018, 0.5045, 0.6088], ["Si", 0.6692, 0.8377, 0.6088], ["Si", 0.5029, 0.0061, 0.6085], ["Si", 0.6702, 0.3389, 0.609], ["Si", 0.8328, 0.6706, 0.6083], ["Si", 0.8367, 0.1721, 0.6082], ["C", 0.1693, 0.6724, 0.5949], ["C", 0.3368, 0.0065, 0.5947], ["C", 0.1675, 0.1697, 0.5951], ["C", 0.335, 0.5043, 0.595], ["C", 0.5017, 0.8376, 0.5953], ["C", 0.502, 0.3375, 0.5951], ["C", 0.6669, 0.6704, 0.5944], ["C", 0.8357, 0.0039, 0.595], ["C", 0.6694, 0.1713, 0.5949], ["C", 0.8361, 0.5046, 0.5948], ["C", 0.0023, 0.836, 0.5949], ["C", 0.0028, 0.3387, 0.5947], ["Si", 0.1671, 0.6676, 0.5529], ["Si", 0.3339, 0.0012, 0.5528], ["Si", 0.1667, 0.167, 0.5529], ["Si", 0.3337, 0.5008, 0.553], ["Si", 0.5002, 0.8339, 0.5531], ["Si", 0.5003, 0.334, 0.553], ["Si", 0.6664, 0.6671, 0.5528], ["Si", 0.8336, 0.0004, 0.553], ["Si", 0.667, 0.1674, 0.5529], ["Si", 0.8337, 0.5007, 0.5529], ["Si", 0.0002, 0.8336, 0.5529], ["Si", 0.0004, 0.3342, 0.5527], ["C", 0.1667, 0.5, 0.539], ["C", 0.3333, 0.8333, 0.539], ["C", 0.1667, 1.0, 0.539], ["C", 0.3333, 0.3333, 0.539], ["C", 0.5, 0.6667, 0.539], ["C", 0.5, 0.1667, 0.539], ["C", 0.6667, 0.5, 0.539], ["C", 0.8333, 0.8333, 0.539], ["C", 0.6667, 1.0, 0.539], ["C", 0.8333, 0.3333, 0.539], ["C", 0.0, 0.6667, 0.539], ["C", 0.0, 0.1667, 0.539], ["Si", 0.1667, 0.5, 0.4969], ["Si", 0.3333, 0.8333, 0.4969], ["Si", 0.1667, 1.0, 0.4969], ["Si", 0.3333, 0.3333, 0.4969], ["Si", 0.5, 0.6667, 0.4969], ["Si", 0.5, 0.1667, 0.4969], ["Si", 0.6667, 0.5, 0.4969], ["Si", 0.8333, 0.8333, 0.4969], ["Si", 0.6667, 1.0, 0.4969], ["Si", 0.8333, 0.3333, 0.4969], ["Si", 0.0, 0.6667, 0.4969], ["Si", 0.0, 0.1667, 0.4969], ["C", 0.1667, 0.6667, 0.4829], ["C", 0.3333, 0.0, 0.4829], ["C", 0.1667, 0.1667, 0.4829], ["C", 0.3333, 0.5, 0.4829], ["C", 0.5, 0.8333, 0.4829], ["C", 0.5, 0.3333, 0.4829], ["C", 0.6667, 0.6667, 0.4829], ["C", 0.8333, 0.0, 0.4829], ["C", 0.6667, 0.1667, 0.4829], ["C", 0.8333, 0.5, 0.4829], ["C", 0.0, 0.8333, 0.4829], ["C", 0.0, 0.3333, 0.4829], ["Si", 0.1667, 0.6667, 0.441], ["Si", 0.3333, 0.0, 0.441], ["Si", 0.1667, 0.1667, 0.441], ["Si", 0.3333, 0.5, 0.441], ["Si", 0.5, 0.8333, 0.441], ["Si", 0.5, 0.3333, 0.441], ["Si", 0.6667, 0.6667, 0.441], ["Si", 0.8333, 0.0, 0.441], ["Si", 0.6667, 0.1667, 0.441], ["Si", 0.8333, 0.5, 0.441], ["Si", 0.0, 0.8333, 0.441], ["Si", 0.0, 0.3333, 0.441], ["C", 1.0, 0.5, 0.4271], ["C", 0.1667, 0.8333, 0.4271], ["C", 0.0, 0.0, 0.4271], ["C", 0.1667, 0.3333, 0.4271], ["C", 0.3333, 0.6667, 0.4271], ["C", 0.3333, 0.1667, 0.4271], ["C", 0.5, 0.5, 0.4271], ["C", 0.6667, 0.8333, 0.4271], ["C", 0.5, 1.0, 0.4271], ["C", 0.6667, 0.3333, 0.4271], ["C", 0.8333, 0.6667, 0.4271], ["C", 0.8333, 0.1667, 0.4271], ["Si", 1.0, 0.5, 0.3851], ["Si", 0.1667, 0.8333, 0.3851], ["Si", 0.0, 0.0, 0.3851], ["Si", 0.1667, 0.3333, 0.3851], ["Si", 0.3333, 0.6667, 0.3851], ["Si", 0.3333, 0.1667, 0.3851], ["Si", 0.5, 0.5, 0.3851], ["Si", 0.6667, 0.8333, 0.3851], ["Si", 0.5, 1.0, 0.3851], ["Si", 0.6667, 0.3333, 0.3851], ["Si", 0.8333, 0.6667, 0.3851], ["Si", 0.8333, 0.1667, 0.3851], ["C", 0.1667, 0.6667, 0.3711], ["C", 0.3333, 0.0, 0.3711], ["C", 0.1667, 0.1667, 0.3711], ["C", 0.3333, 0.5, 0.3711], ["C", 0.5, 0.8333, 0.3711], ["C", 0.5, 0.3333, 0.3711], ["C", 0.6667, 0.6667, 0.3711], ["C", 0.8333, 0.0, 0.3711], ["C", 0.6667, 0.1667, 0.3711], ["C", 0.8333, 0.5, 0.3711], ["C", 0.0, 0.8333, 0.3711], ["C", 0.0, 0.3333, 0.3711], ["H", 0.1667, 0.6667, 0.3473], ["H", 0.3333, 0.0, 0.3473], ["H", 0.1667, 0.1667, 0.3473], ["H", 0.3333, 0.5, 0.3473], ["H", 0.5, 0.8333, 0.3473], ["H", 0.5, 0.3333, 0.3473], ["H", 0.6667, 0.6667, 0.3473], ["H", 0.8333, 0.0, 0.3473], ["H", 0.6667, 0.1667, 0.3473], ["H", 0.8333, 0.5, 0.3473], ["H", 0.0, 0.8333, 0.3473], ["H", 0.0, 0.3333, 0.3473], ["Si", 0.0013, 0.498, 0.0009], ["Si", 0.1635, 0.8327, 0.9996], ["Si", 0.9996, 0.0111, 0.9982], ["Si", 0.1706, 0.3388, 0.9999], ["Si", 0.3366, 0.67, 0.9994], ["Si", 0.3328, 0.1699, 0.9997], ["Si", 0.5003, 0.5026, 0.9997], ["Si", 0.6713, 0.833, 0.9972], ["Si", 0.4937, 0.0012, 0.9983], ["Si", 0.6621, 0.3321, 1.0], ["Si", 0.8311, 0.6598, 0.9989], ["Si", 0.8243, 0.1617, 0.001], ["C", 0.1669, 0.6675, 0.0136], ["C", 0.3288, 0.0004, 0.0135], ["C", 0.1678, 0.1706, 0.0135], ["C", 0.3347, 0.5038, 0.0138], ["C", 0.503, 0.8368, 0.0122], ["C", 0.4984, 0.3346, 0.014], ["C", 0.6679, 0.6665, 0.0132], ["C", 0.8317, 0.9998, 0.014], ["C", 0.6607, 0.1658, 0.0137], ["C", 0.833, 0.4963, 0.014], ["C", 0.9968, 0.8361, 0.0116], ["C", 0.9981, 0.3303, 0.0137], ["Si", 0.167, 0.6671, 0.0558], ["Si", 0.3326, 0.0, 0.0556], ["Si", 0.1668, 0.1672, 0.0557], ["Si", 0.3337, 0.5008, 0.0558], ["Si", 0.501, 0.8342, 0.0549], ["Si", 0.4998, 0.3335, 0.0559], ["Si", 0.667, 0.667, 0.0554], ["Si", 0.8329, 0.9994, 0.0557], ["Si", 0.6653, 0.1662, 0.0558], ["Si", 0.8331, 0.4993, 0.0559], ["Si", 0.9991, 0.8342, 0.0549], ["Si", 0.9997, 0.3325, 0.0559], ["C", 0.1667, 0.5, 0.0698], ["C", 0.3333, 0.8333, 0.0698], ["C", 0.1667, 1.0, 0.0698], ["C", 0.3333, 0.3333, 0.0698], ["C", 0.5, 0.6667, 0.0698], ["C", 0.5, 0.1667, 0.0698], ["C", 0.6667, 0.5, 0.0698], ["C", 0.8333, 0.8333, 0.0698], ["C", 0.6667, 1.0, 0.0698], ["C", 0.8333, 0.3333, 0.0698], ["C", 0.0, 0.6667, 0.0698], ["C", 0.0, 0.1667, 0.0698], ["Si", 0.1667, 0.5, 0.1119], ["Si", 0.3333, 0.8333, 0.1119], ["Si", 0.1667, 1.0, 0.1119], ["Si", 0.3333, 0.3333, 0.1119], ["Si", 0.5, 0.6667, 0.1119], ["Si", 0.5, 0.1667, 0.1119], ["Si", 0.6667, 0.5, 0.1119], ["Si", 0.8333, 0.8333, 0.1119], ["Si", 0.6667, 1.0, 0.1119], ["Si", 0.8333, 0.3333, 0.1119], ["Si", 0.0, 0.6667, 0.1119], ["Si", 0.0, 0.1667, 0.1119], ["C", 0.1667, 0.6667, 0.1259], ["C", 0.3333, 0.0, 0.1259], ["C", 0.1667, 0.1667, 0.1259], ["C", 0.3333, 0.5, 0.1259], ["C", 0.5, 0.8333, 0.1259], ["C", 0.5, 0.3333, 0.1259], ["C", 0.6667, 0.6667, 0.1259], ["C", 0.8333, 0.0, 0.1259], ["C", 0.6667, 0.1667, 0.1259], ["C", 0.8333, 0.5, 0.1259], ["C", 0.0, 0.8333, 0.1259], ["C", 0.0, 0.3333, 0.1259], ["Si", 0.1667, 0.6667, 0.1678], ["Si", 0.3333, 0.0, 0.1678], ["Si", 0.1667, 0.1667, 0.1678], ["Si", 0.3333, 0.5, 0.1678], ["Si", 0.5, 0.8333, 0.1678], ["Si", 0.5, 0.3333, 0.1678], ["Si", 0.6667, 0.6667, 0.1678], ["Si", 0.8333, 0.0, 0.1678], ["Si", 0.6667, 0.1667, 0.1678], ["Si", 0.8333, 0.5, 0.1678], ["Si", 0.0, 0.8333, 0.1678], ["Si", 0.0, 0.3333, 0.1678], ["C", 1.0, 0.5, 0.1817], ["C", 0.1667, 0.8333, 0.1817], ["C", 0.0, 0.0, 0.1817], ["C", 0.1667, 0.3333, 0.1817], ["C", 0.3333, 0.6667, 0.1817], ["C", 0.3333, 0.1667, 0.1817], ["C", 0.5, 0.5, 0.1817], ["C", 0.6667, 0.8333, 0.1817], ["C", 0.5, 1.0, 0.1817], ["C", 0.6667, 0.3333, 0.1817], ["C", 0.8333, 0.6667, 0.1817], ["C", 0.8333, 0.1667, 0.1817], ["Si", 1.0, 0.5, 0.2237], ["Si", 0.1667, 0.8333, 0.2237], ["Si", 0.0, 0.0, 0.2237], ["Si", 0.1667, 0.3333, 0.2237], ["Si", 0.3333, 0.6667, 0.2237], ["Si", 0.3333, 0.1667, 0.2237], ["Si", 0.5, 0.5, 0.2237], ["Si", 0.6667, 0.8333, 0.2237], ["Si", 0.5, 1.0, 0.2237], ["Si", 0.6667, 0.3333, 0.2237], ["Si", 0.8333, 0.6667, 0.2237], ["Si", 0.8333, 0.1667, 0.2237], ["C", 0.1667, 0.6667, 0.2378], ["C", 0.3333, 0.0, 0.2378], ["C", 0.1667, 0.1667, 0.2378], ["C", 0.3333, 0.5, 0.2378], ["C", 0.5, 0.8333, 0.2378], ["C", 0.5, 0.3333, 0.2378], ["C", 0.6667, 0.6667, 0.2378], ["C", 0.8333, 0.0, 0.2378], ["C", 0.6667, 0.1667, 0.2378], ["C", 0.8333, 0.5, 0.2378], ["C", 0.0, 0.8333, 0.2378], ["C", 0.0, 0.3333, 0.2378], ["H", 0.1667, 0.6667, 0.2615], ["H", 0.3333, 0.0, 0.2615], ["H", 0.1667, 0.1667, 0.2615], ["H", 0.3333, 0.5, 0.2615], ["H", 0.5, 0.8333, 0.2615], ["H", 0.5, 0.3333, 0.2615], ["H", 0.6667, 0.6667, 0.2615], ["H", 0.8333, 0.0, 0.2615], ["H", 0.6667, 0.1667, 0.2615], ["H", 0.8333, 0.5, 0.2615], ["H", 0.0, 0.8333, 0.2615], ["H", 0.0, 0.3333, 0.2615], ["Zr", 0.2091, 0.8723, 0.8053], ["O", 0.8195, 0.6705, 0.6443], ["O", 0.135, 0.9634, 0.9068], ["O", 0.1899, 0.854, 0.6449], ["O", 0.9408, 0.5419, 0.7568], ["Sr", 0.816, 0.4956, 0.8063], ["O", 0.3158, 0.4914, 0.8386], ["O", 0.8325, 0.6335, 0.9631], ["O", 0.0903, 0.2472, 0.7004], ["O", 0.263, 0.8559, 0.7023], ["Zr", 0.5077, 0.9073, 0.8467], ["O", 0.5288, 0.8529, 0.6957], ["O", 0.8419, 0.183, 0.6445], ["O", 0.3809, 0.397, 0.8995], ["Zr", 0.1189, 0.6942, 0.6778], ["O", 0.5127, 0.762, 0.8782], ["O", 0.3333, 0.5472, 0.7658], ["O", 0.558, 0.3674, 0.8241], ["O", 0.0236, 0.0868, 0.7662], ["O", 0.9497, 0.7036, 0.6922], ["O", 0.331, 0.2585, 0.7666], ["O", 0.8245, 0.2654, 0.6962], ["Zr", 0.4886, 0.3572, 0.9335], ["O", 0.0096, 0.4948, 0.9636], ["O", 0.7455, 0.4725, 0.7185], ["O", 0.1713, 0.3462, 0.9633], ["Zr", 0.188, 0.0555, 0.7481], ["Sr", 0.9038, 0.8994, 0.8063], ["Zr", 0.8988, 0.7029, 0.7403], ["Zr", 0.8336, 0.4644, 0.935], ["O", 0.8209, 0.0057, 0.6914], ["Zr", 0.1845, 0.6649, 0.9348], ["O", 0.3337, 0.672, 0.9628], ["Zr", 0.0117, 0.3494, 0.6747], ["O", 0.2604, 0.7443, 0.7756], ["O", 0.34, 0.0198, 0.7673], ["Sr", 0.1946, 0.1475, 0.8735], ["O", 0.6699, 0.8391, 0.6454], ["Sr", 0.5122, 0.4892, 0.7428], ["O", 0.9611, 0.9175, 0.7206], ["Sr", 0.6111, 0.2787, 0.8684], ["O", 0.5068, 0.0181, 0.6452], ["O", 0.3337, 0.6733, 0.6458], ["Sr", 0.9056, 0.832, 0.9312], ["O", 0.3389, 0.1779, 0.9625], ["Sr", 0.4697, 0.9175, 0.7437], ["O", 0.1923, 0.5427, 0.8991], ["Zr", 0.6832, 0.4905, 0.6768], ["Zr", 0.4482, 0.2046, 0.7973], ["O", 0.5383, 0.1112, 0.7013], ["O", 0.2162, 0.0686, 0.8154], ["O", 0.6777, 0.3523, 0.645], ["O", 0.9946, 0.1513, 0.9008], ["Sr", 0.1491, 0.2811, 0.8017], ["Zr", 0.2989, 0.0028, 0.9321], ["O", 0.8693, 0.3753, 0.8501], ["Zr", 0.2935, 0.3058, 0.6796], ["O", 0.8111, 0.153, 0.9643], ["O", 0.8794, 0.3162, 0.9131], ["Sr", 0.0593, 0.6224, 0.8645], ["Zr", 0.3347, 0.6375, 0.8058], ["O", 0.971, 0.1385, 0.8394], ["O", 0.4297, 0.1724, 0.9061], ["O", 0.1672, 0.3371, 0.6449], ["O", 0.1009, 0.5288, 0.7031], ["O", 0.7289, 0.0898, 0.7415], ["O", 0.3247, 0.8432, 0.9122], ["O", 0.4904, 0.3522, 0.693], ["Zr", 0.8699, 0.8533, 0.6775], ["O", 0.9973, 0.9875, 0.6451], ["O", 0.4994, 0.5064, 0.6454], ["O", 0.6745, 0.6739, 0.6937], ["O", 0.4766, 0.007, 0.9624], ["O", 0.75, 0.6705, 0.7683], ["O", 0.1624, 0.8263, 0.9624], ["O", 0.3579, 0.5028, 0.6979], ["O", 0.0016, 0.0437, 0.9621], ["Zr", 0.3599, 0.0405, 0.6783], ["O", 0.0648, 0.8484, 0.7674], ["Zr", 0.991, 0.2296, 0.9406], ["O", 0.4966, 0.496, 0.9635], ["O", 0.6732, 0.0717, 0.8708], ["Zr", 0.886, 0.2142, 0.8695], ["O", 0.3298, 0.173, 0.6455], ["O", 0.994, 0.6385, 0.9143], ["O", 0.6538, 0.3354, 0.9629], ["Sr", 0.5829, 0.923, 0.9283], ["Zr", 0.3638, 0.5536, 0.8806], ["O", 0.6751, 0.4554, 0.909], ["Zr", 0.1302, 0.5322, 0.7556], ["O", 0.2486, 0.1128, 0.7039], ["Zr", 0.6693, 0.0554, 0.6783], ["O", 0.0158, 0.5131, 0.6452], ["O", 0.9786, 0.3184, 0.7494], ["O", 0.4568, 0.0481, 0.8255], ["O", 0.1091, 0.4908, 0.7994], ["O", 0.6397, 0.2855, 0.7715], ["Zr", 0.491, 0.6774, 0.6745], ["O", 0.2871, 0.7642, 0.8361], ["Zr", 0.7812, 0.3174, 0.7394], ["Zr", 0.9197, 0.1105, 0.7308], ["O", 0.0121, 0.7511, 0.824], ["O", 0.6879, 0.8326, 0.9614], ["O", 0.5437, 0.8191, 0.812]]}, "structure_after_r2scan": {"lattice_angstrom": [[9.228, 5.328, 0.0], [-9.228, 5.328, 0.0], [0.0, 0.0, 45.013]], "sites_fractional": [["Si", 0.0018, 0.5023, 0.6085], ["Si", 0.1704, 0.8376, 0.6086], ["Si", 0.0001, 0.9984, 0.6094], ["Si", 0.1682, 0.334, 0.6083], ["Si", 0.3328, 0.6677, 0.6097], ["Si", 0.3341, 0.1685, 0.6089], ["Si", 0.5008, 0.5007, 0.6088], ["Si", 0.6674, 0.8348, 0.6089], ["Si", 0.5016, 0.0023, 0.6083], ["Si", 0.669, 0.3351, 0.609], ["Si", 0.8316, 0.6672, 0.6084], ["Si", 0.8353, 0.1681, 0.6082], ["C", 0.1681, 0.6691, 0.5953], ["C", 0.3356, 0.0032, 0.5949], ["C", 0.1667, 0.1666, 0.5953], ["C", 0.3341, 0.5014, 0.5953], ["C", 0.5, 0.8343, 0.5954], ["C", 0.5012, 0.3344, 0.5953], ["C", 0.6659, 0.6679, 0.5947], ["C", 0.8345, 0.0008, 0.5952], ["C", 0.6684, 0.1682, 0.5949], ["C", 0.835, 0.5016, 0.595], ["C", 0.0012, 0.8333, 0.5952], ["C", 0.0018, 0.3353, 0.595], ["Si", 0.1668, 0.667, 0.553], ["Si", 0.3337, 0.0006, 0.5529], ["Si", 0.1664, 0.1663, 0.5531], ["Si", 0.3335, 0.5003, 0.5531], ["Si", 0.4999, 0.8332, 0.5531], ["Si", 0.5001, 0.3334, 0.5531], ["Si", 0.6662, 0.6667, 0.5529], ["Si", 0.8334, 0.9998, 0.5531], ["Si", 0.6668, 0.1668, 0.5529], ["Si", 0.8337, 0.5002, 0.553], ["Si", 0.0001, 0.833, 0.5531], ["Si", 0.0002, 0.3336, 0.5528], ["C", 0.1667, 0.5, 0.539], ["C", 0.3333, 0.8333, 0.539], ["C", 0.1667, 1.0, 0.539], ["C", 0.3333, 0.3333, 0.539], ["C", 0.5, 0.6667, 0.539], ["C", 0.5, 0.1667, 0.539], ["C", 0.6667, 0.5, 0.539], ["C", 0.8333, 0.8333, 0.539], ["C", 0.6667, 1.0, 0.539], ["C", 0.8333, 0.3333, 0.539], ["C", 0.0, 0.6667, 0.539], ["C", 0.0, 0.1667, 0.539], ["Si", 0.1667, 0.5, 0.4969], ["Si", 0.3333, 0.8333, 0.4969], ["Si", 0.1667, 1.0, 0.4969], ["Si", 0.3333, 0.3333, 0.4969], ["Si", 0.5, 0.6667, 0.4969], ["Si", 0.5, 0.1667, 0.4969], ["Si", 0.6667, 0.5, 0.4969], ["Si", 0.8333, 0.8333, 0.4969], ["Si", 0.6667, 1.0, 0.4969], ["Si", 0.8333, 0.3333, 0.4969], ["Si", 0.0, 0.6667, 0.4969], ["Si", 0.0, 0.1667, 0.4969], ["C", 0.1667, 0.6667, 0.4829], ["C", 0.3333, 0.0, 0.4829], ["C", 0.1667, 0.1667, 0.4829], ["C", 0.3333, 0.5, 0.4829], ["C", 0.5, 0.8333, 0.4829], ["C", 0.5, 0.3333, 0.4829], ["C", 0.6667, 0.6667, 0.4829], ["C", 0.8333, 0.0, 0.4829], ["C", 0.6667, 0.1667, 0.4829], ["C", 0.8333, 0.5, 0.4829], ["C", 0.0, 0.8333, 0.4829], ["C", 0.0, 0.3333, 0.4829], ["Si", 0.1667, 0.6667, 0.441], ["Si", 0.3333, 0.0, 0.441], ["Si", 0.1667, 0.1667, 0.441], ["Si", 0.3333, 0.5, 0.441], ["Si", 0.5, 0.8333, 0.441], ["Si", 0.5, 0.3333, 0.441], ["Si", 0.6667, 0.6667, 0.441], ["Si", 0.8333, 0.0, 0.441], ["Si", 0.6667, 0.1667, 0.441], ["Si", 0.8333, 0.5, 0.441], ["Si", 0.0, 0.8333, 0.441], ["Si", 0.0, 0.3333, 0.441], ["C", 1.0, 0.5, 0.4271], ["C", 0.1667, 0.8333, 0.4271], ["C", 0.0, 0.0, 0.4271], ["C", 0.1667, 0.3333, 0.4271], ["C", 0.3333, 0.6667, 0.4271], ["C", 0.3333, 0.1667, 0.4271], ["C", 0.5, 0.5, 0.4271], ["C", 0.6667, 0.8333, 0.4271], ["C", 0.5, 1.0, 0.4271], ["C", 0.6667, 0.3333, 0.4271], ["C", 0.8333, 0.6667, 0.4271], ["C", 0.8333, 0.1667, 0.4271], ["Si", 1.0, 0.5, 0.3851], ["Si", 0.1667, 0.8333, 0.3851], ["Si", 0.0, 0.0, 0.3851], ["Si", 0.1667, 0.3333, 0.3851], ["Si", 0.3333, 0.6667, 0.3851], ["Si", 0.3333, 0.1667, 0.3851], ["Si", 0.5, 0.5, 0.3851], ["Si", 0.6667, 0.8333, 0.3851], ["Si", 0.5, 1.0, 0.3851], ["Si", 0.6667, 0.3333, 0.3851], ["Si", 0.8333, 0.6667, 0.3851], ["Si", 0.8333, 0.1667, 0.3851], ["C", 0.1667, 0.6667, 0.3711], ["C", 0.3333, 0.0, 0.3711], ["C", 0.1667, 0.1667, 0.3711], ["C", 0.3333, 0.5, 0.3711], ["C", 0.5, 0.8333, 0.3711], ["C", 0.5, 0.3333, 0.3711], ["C", 0.6667, 0.6667, 0.3711], ["C", 0.8333, 0.0, 0.3711], ["C", 0.6667, 0.1667, 0.3711], ["C", 0.8333, 0.5, 0.3711], ["C", 0.0, 0.8333, 0.3711], ["C", 0.0, 0.3333, 0.3711], ["H", 0.1667, 0.6667, 0.3473], ["H", 0.3333, 0.0, 0.3473], ["H", 0.1667, 0.1667, 0.3473], ["H", 0.3333, 0.5, 0.3473], ["H", 0.5, 0.8333, 0.3473], ["H", 0.5, 0.3333, 0.3473], ["H", 0.6667, 0.6667, 0.3473], ["H", 0.8333, 0.0, 0.3473], ["H", 0.6667, 0.1667, 0.3473], ["H", 0.8333, 0.5, 0.3473], ["H", 0.0, 0.8333, 0.3473], ["H", 0.0, 0.3333, 0.3473], ["Si", 0.0009, 0.4963, 0.0015], ["Si", 0.1637, 0.8299, 0.9998], ["Si", 0.9988, 0.0068, 0.9989], ["Si", 0.1688, 0.3355, 0.0002], ["Si", 0.3362, 0.6674, 1.0], ["Si", 0.3325, 0.1665, 0.0001], ["Si", 0.4992, 0.4992, 0.9998], ["Si", 0.671, 0.8307, 0.9978], ["Si", 0.4948, 0.9985, 0.9987], ["Si", 0.6624, 0.33, 0.0005], ["Si", 0.8306, 0.6572, 0.9988], ["Si", 0.8258, 0.161, 0.0016], ["C", 0.1669, 0.6655, 0.014], ["C", 0.3293, 0.9979, 0.0137], ["C", 0.1677, 0.168, 0.0137], ["C", 0.3341, 0.5009, 0.0139], ["C", 0.503, 0.8344, 0.0126], ["C", 0.4982, 0.3322, 0.0141], ["C", 0.6671, 0.6636, 0.0132], ["C", 0.8315, 0.9981, 0.0144], ["C", 0.6612, 0.1639, 0.014], ["C", 0.8327, 0.4948, 0.0143], ["C", 0.9967, 0.8333, 0.0117], ["C", 0.9982, 0.3292, 0.0142], ["Si", 0.1669, 0.6667, 0.0559], ["Si", 0.3325, 0.9995, 0.0556], ["Si", 0.1668, 0.1667, 0.0557], ["Si", 0.3336, 0.5001, 0.0558], ["Si", 0.5011, 0.8338, 0.0551], ["Si", 0.4996, 0.3331, 0.0559], ["Si", 0.6668, 0.6662, 0.0553], ["Si", 0.8327, 0.9991, 0.0558], ["Si", 0.6653, 0.1658, 0.0559], ["Si", 0.8329, 0.4989, 0.056], ["Si", 0.999, 0.8335, 0.055], ["Si", 0.9997, 0.3323, 0.0561], ["C", 0.1667, 0.5, 0.0698], ["C", 0.3333, 0.8333, 0.0698], ["C", 0.1667, 1.0, 0.0698], ["C", 0.3333, 0.3333, 0.0698], ["C", 0.5, 0.6667, 0.0698], ["C", 0.5, 0.1667, 0.0698], ["C", 0.6667, 0.5, 0.0698], ["C", 0.8333, 0.8333, 0.0698], ["C", 0.6667, 1.0, 0.0698], ["C", 0.8333, 0.3333, 0.0698], ["C", 0.0, 0.6667, 0.0698], ["C", 0.0, 0.1667, 0.0698], ["Si", 0.1667, 0.5, 0.1119], ["Si", 0.3333, 0.8333, 0.1119], ["Si", 0.1667, 1.0, 0.1119], ["Si", 0.3333, 0.3333, 0.1119], ["Si", 0.5, 0.6667, 0.1119], ["Si", 0.5, 0.1667, 0.1119], ["Si", 0.6667, 0.5, 0.1119], ["Si", 0.8333, 0.8333, 0.1119], ["Si", 0.6667, 1.0, 0.1119], ["Si", 0.8333, 0.3333, 0.1119], ["Si", 0.0, 0.6667, 0.1119], ["Si", 0.0, 0.1667, 0.1119], ["C", 0.1667, 0.6667, 0.1259], ["C", 0.3333, 0.0, 0.1259], ["C", 0.1667, 0.1667, 0.1259], ["C", 0.3333, 0.5, 0.1259], ["C", 0.5, 0.8333, 0.1259], ["C", 0.5, 0.3333, 0.1259], ["C", 0.6667, 0.6667, 0.1259], ["C", 0.8333, 0.0, 0.1259], ["C", 0.6667, 0.1667, 0.1259], ["C", 0.8333, 0.5, 0.1259], ["C", 0.0, 0.8333, 0.1259], ["C", 0.0, 0.3333, 0.1259], ["Si", 0.1667, 0.6667, 0.1678], ["Si", 0.3333, 0.0, 0.1678], ["Si", 0.1667, 0.1667, 0.1678], ["Si", 0.3333, 0.5, 0.1678], ["Si", 0.5, 0.8333, 0.1678], ["Si", 0.5, 0.3333, 0.1678], ["Si", 0.6667, 0.6667, 0.1678], ["Si", 0.8333, 0.0, 0.1678], ["Si", 0.6667, 0.1667, 0.1678], ["Si", 0.8333, 0.5, 0.1678], ["Si", 0.0, 0.8333, 0.1678], ["Si", 0.0, 0.3333, 0.1678], ["C", 1.0, 0.5, 0.1817], ["C", 0.1667, 0.8333, 0.1817], ["C", 0.0, 0.0, 0.1817], ["C", 0.1667, 0.3333, 0.1817], ["C", 0.3333, 0.6667, 0.1817], ["C", 0.3333, 0.1667, 0.1817], ["C", 0.5, 0.5, 0.1817], ["C", 0.6667, 0.8333, 0.1817], ["C", 0.5, 1.0, 0.1817], ["C", 0.6667, 0.3333, 0.1817], ["C", 0.8333, 0.6667, 0.1817], ["C", 0.8333, 0.1667, 0.1817], ["Si", 1.0, 0.5, 0.2237], ["Si", 0.1667, 0.8333, 0.2237], ["Si", 0.0, 0.0, 0.2237], ["Si", 0.1667, 0.3333, 0.2237], ["Si", 0.3333, 0.6667, 0.2237], ["Si", 0.3333, 0.1667, 0.2237], ["Si", 0.5, 0.5, 0.2237], ["Si", 0.6667, 0.8333, 0.2237], ["Si", 0.5, 1.0, 0.2237], ["Si", 0.6667, 0.3333, 0.2237], ["Si", 0.8333, 0.6667, 0.2237], ["Si", 0.8333, 0.1667, 0.2237], ["C", 0.1667, 0.6667, 0.2378], ["C", 0.3333, 0.0, 0.2378], ["C", 0.1667, 0.1667, 0.2378], ["C", 0.3333, 0.5, 0.2378], ["C", 0.5, 0.8333, 0.2378], ["C", 0.5, 0.3333, 0.2378], ["C", 0.6667, 0.6667, 0.2378], ["C", 0.8333, 0.0, 0.2378], ["C", 0.6667, 0.1667, 0.2378], ["C", 0.8333, 0.5, 0.2378], ["C", 0.0, 0.8333, 0.2378], ["C", 0.0, 0.3333, 0.2378], ["H", 0.1667, 0.6667, 0.2615], ["H", 0.3333, 0.0, 0.2615], ["H", 0.1667, 0.1667, 0.2615], ["H", 0.3333, 0.5, 0.2615], ["H", 0.5, 0.8333, 0.2615], ["H", 0.5, 0.3333, 0.2615], ["H", 0.6667, 0.6667, 0.2615], ["H", 0.8333, 0.0, 0.2615], ["H", 0.6667, 0.1667, 0.2615], ["H", 0.8333, 0.5, 0.2615], ["H", 0.0, 0.8333, 0.2615], ["H", 0.0, 0.3333, 0.2615], ["Zr", 0.2073, 0.8571, 0.8049], ["O", 0.8179, 0.6647, 0.6446], ["O", 0.1362, 0.9565, 0.9078], ["O", 0.1877, 0.8483, 0.6454], ["O", 0.94, 0.5276, 0.7568], ["Sr", 0.8196, 0.4787, 0.8062], ["O", 0.3081, 0.4748, 0.8386], ["O", 0.8327, 0.6296, 0.9631], ["O", 0.0903, 0.2372, 0.6999], ["O", 0.263, 0.8491, 0.7027], ["Zr", 0.5076, 0.8925, 0.8465], ["O", 0.5262, 0.8392, 0.6964], ["O", 0.8399, 0.1744, 0.6448], ["O", 0.3761, 0.3821, 0.9], ["Zr", 0.1227, 0.6855, 0.6776], ["O", 0.5088, 0.7481, 0.879], ["O", 0.3286, 0.5253, 0.7666], ["O", 0.5588, 0.351, 0.824], ["O", 0.0215, 0.0706, 0.766], ["O", 0.95, 0.6901, 0.6918], ["O", 0.3269, 0.2413, 0.7672], ["O", 0.8277, 0.2386, 0.6983], ["Zr", 0.4889, 0.3485, 0.934], ["O", 0.0087, 0.4934, 0.9644], ["O", 0.7462, 0.4573, 0.7179], ["O", 0.1662, 0.3402, 0.9636], ["Zr", 0.1851, 0.0394, 0.7473], ["Sr", 0.9003, 0.8826, 0.8049], ["Zr", 0.898, 0.6876, 0.7396], ["Zr", 0.8342, 0.4552, 0.9351], ["O", 0.8138, 0.9851, 0.693], ["Zr", 0.184, 0.6549, 0.9353], ["O", 0.3341, 0.6685, 0.9635], ["Zr", 0.009, 0.3378, 0.6743], ["O", 0.2657, 0.7318, 0.7752], ["O", 0.3366, 0.0043, 0.7671], ["Sr", 0.1892, 0.1305, 0.8728], ["O", 0.6658, 0.8362, 0.6458], ["Sr", 0.5096, 0.4715, 0.7429], ["O", 0.9649, 0.9039, 0.7202], ["Sr", 0.6123, 0.2656, 0.8689], ["O", 0.5048, 0.0097, 0.6452], ["O", 0.3308, 0.6665, 0.6464], ["Sr", 0.904, 0.8266, 0.9309], ["O", 0.3387, 0.1704, 0.9629], ["Sr", 0.4738, 0.9111, 0.7437], ["O", 0.1937, 0.5304, 0.9001], ["Zr", 0.6833, 0.4823, 0.6766], ["Zr", 0.4471, 0.1887, 0.7972], ["O", 0.5417, 0.0988, 0.7009], ["O", 0.2173, 0.0514, 0.8164], ["O", 0.6762, 0.344, 0.6452], ["O", 0.9822, 0.1254, 0.9013], ["Sr", 0.1412, 0.2672, 0.8007], ["Zr", 0.3013, 0.9946, 0.9327], ["O", 0.8687, 0.3612, 0.8509], ["Zr", 0.2928, 0.2969, 0.6794], ["O", 0.8149, 0.1552, 0.965], ["O", 0.8813, 0.3059, 0.913], ["Sr", 0.0602, 0.608, 0.8649], ["Zr", 0.3342, 0.6218, 0.8059], ["O", 0.9717, 0.1249, 0.8399], ["O", 0.4362, 0.1632, 0.9074], ["O", 0.1667, 0.3318, 0.6453], ["O", 0.0963, 0.5164, 0.7031], ["O", 0.7334, 0.0783, 0.7458], ["O", 0.3234, 0.833, 0.9128], ["O", 0.4906, 0.3444, 0.6934], ["Zr", 0.8722, 0.8426, 0.6773], ["O", 0.9951, 0.9841, 0.6456], ["O", 0.4984, 0.5001, 0.6457], ["O", 0.6745, 0.6645, 0.694], ["O", 0.4782, 0.001, 0.9627], ["O", 0.7499, 0.6549, 0.7679], ["O", 0.164, 0.821, 0.9629], ["O", 0.3571, 0.4936, 0.6986], ["O", 0.9999, 0.0367, 0.9628], ["Zr", 0.3618, 0.0326, 0.6779], ["O", 0.0625, 0.8318, 0.7673], ["Zr", 0.9894, 0.2146, 0.9407], ["O", 0.4944, 0.4882, 0.9635], ["O", 0.6711, 0.0559, 0.8715], ["Zr", 0.8835, 0.1978, 0.87], ["O", 0.3304, 0.1675, 0.6457], ["O", 0.9943, 0.6288, 0.9144], ["O", 0.6556, 0.3318, 0.9635], ["Sr", 0.5802, 0.9118, 0.9283], ["Zr", 0.3617, 0.539, 0.8807], ["O", 0.6754, 0.446, 0.9092], ["Zr", 0.1326, 0.5215, 0.7553], ["O", 0.253, 0.1067, 0.7038], ["Zr", 0.668, 0.0376, 0.6771], ["O", 0.0125, 0.5045, 0.6456], ["O", 0.983, 0.3073, 0.7504], ["O", 0.4602, 0.0345, 0.8251], ["O", 0.1067, 0.4827, 0.7995], ["O", 0.6393, 0.272, 0.7712], ["Zr", 0.489, 0.6661, 0.6745], ["O", 0.287, 0.7508, 0.8361], ["Zr", 0.7832, 0.305, 0.7398], ["Zr", 0.9186, 0.1008, 0.7307], ["O", 0.0117, 0.7369, 0.8242], ["O", 0.6885, 0.8303, 0.9621], ["O", 0.5442, 0.7978, 0.813]]}, "definitions": "The barrier for holes is the channel's valence edge less the insulator's, and that for electrons is the insulator's conduction edge less the channel's. By our own rule, the glass's valence edge passes over one filled level for every 20 anions, which in oxides usually puts it 0.2 to 0.7 eV under the highest, and with nitrogen can put it further. Its conduction edge passes over up to as many empty levels that are spread over fewer than ten atoms.", "run_times": ["r²SCAN and HSE06 on the channel's crystal (8 atoms): 8 s on 16 vCPUs (Intel Xeon).", "melt, quench and vibrations of the glass with PET-MAD, 6 runs (100 atoms): 2,258 to 2,387 s each on 4 vCPUs (AMD EPYC).", "r²SCAN relaxation of the glass in the DFT code, 6 runs (100 atoms): 114 to 453 s each on 16 vCPUs (AMD EPYC, Intel Xeon).", "levels of the glass in the DFT code, once with HSE06 and twice with dielectric-dependent PBE0, 6 runs (100 atoms): 224 to 895 s each on 16 vCPUs (AMD EPYC, Intel Xeon).", "melt and quench of the insulator on the channel with PET-MAD, 10 runs (272 atoms): 865 to 20,184 s each on 16 vCPUs (AMD EPYC, Intel Xeon).", "r²SCAN relaxation of the stack in the DFT code, 10 runs (368 atoms): 160 to 778 s each on 16 vCPUs (AMD EPYC, Intel Xeon)."]}